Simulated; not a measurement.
{"formula": "K3Y2BiO6", "space_group": "C2/m", "property": "effective masses", "method": {"name": "r²SCAN without spin–orbit coupling or phonons, as the bare bands' conductivity masses, averaged over each edge's carriers at 300 K", "program": "The DFT code and BoltzTraP2 26.3.1"}, "notes": ["A carrier's mass is the harmonic mean over directions.", "The distance to the next band is the least at one k-point, among the states within 0.1 eV of the edge.", "Spin–orbit coupling on its heavy atoms can change the masses markedly.", "Coordinates of k are in the reciprocal axes of the conventional cell.", "The remaining notes are on the crystal's structure and ground state.", "With spin–orbit coupling a gap in r²SCAN is usually too narrow, so it needn't be nearer the real one than the gap without."], "caution": "Some of these results are doubtful; see the notes after them.", "structure": {"cell": {"a": 6.061, "b": 10.497, "c": 6.522, "beta": 108.06}, "sites": [["K", "2a", 0, 0, 0], ["K", "4g", 0, 0.3356, 0], ["Y", "4h", 0, 0.1668, 0.5], ["Bi", "2d", 0, 0.5, 0.5], ["O", "4i", 0.2163, 0, 0.6912], ["O", "8j", 0.2376, 0.3262, 0.6915]], "relaxed_in": "r²SCAN", "starting_structure": "a calculated one from the Alexandria database"}, "values": {"electron_mass_mₑ": 4.4, "electron_masses_by_direction_mₑ": {"at 10° from [101]": 2.3, "along b": 7.8, "at 15° from [10−1]": 9.4}, "electron_density_of_states_mass_mₑ": 6.0, "effective_density_of_conduction_states_at_300_K_per_cm3": 3.7e+20, "conduction_bottom_at": "zone-boundary point k = (0, 0, 0.5)", "distance_to_the_next_conduction_band_eV": 0.91, "hole_mass_mₑ": 3.9, "hole_masses_by_direction_mₑ": {"at 18° from a": 2.5, "along b": 3.4, "at 18° from the normal to the ab plane": 15}, "hole_density_of_states_mass_mₑ": 10, "effective_density_of_valence_states_at_300_K_per_cm3": 8.4e+20, "valence_top_at": "near k = (0.02, 0.42, −0.48)", "distance_to_the_next_valence_band_eV": 0.98}, "ground_state": {"method": "r²SCAN", "program": "dft", "energy_above_hull_meV_per_atom": 25, "magnetic_order": "none"}, "notes_on_the_results": {"notes": ["The remaining notes are on the crystal's structure and ground state.", "Without spin–orbit coupling, a wide gap in r²SCAN of an oxide of Bi is typically within about 10% of the measured edge of absorption."], "on_the_method": {"known_error": "We have no test on bands as narrow as its electrons' and holes', whose masses depend strongly on the functional, and whose real carriers often hop as small polarons."}}, "run_times": {"this_property": ["r²SCAN single point with band energies, 5 runs (12 atoms, 48 k-points): from 5 s (bands at 84 k-points) to 15 s (bands at 265 k-points) on 16 vCPUs, summing to 60 s.", "r²SCAN single point with band energies (12 atoms, 48 k-points, bands at 1 k-point): 14 s on 4 vCPUs (Intel Xeon).", "BoltzTraP2, band interpolation and Boltzmann transport (12 atoms, 2 bands, 607 irreducible k-points): 5 s on 4 vCPUs (Intel Xeon).", "Together these used 17 vCPU-minutes."]}}